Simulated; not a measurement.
{"formula": "BaPb(BO3)2", "space_group": "R-3", "property": "elastic stiffness", "method": {"name": "r²SCAN, from the stresses under strains of about 1% with the atoms relaxed, at 0 K", "program": "dft", "known_error": "In our tests of r²SCAN on semiconductors and insulators without moments, the bulk modulus was typically 6% from the measured one (167 crystals), and the shear modulus 4%, mostly too high (57)."}, "notes": ["The constants are the independent ones, in Voigt's notation, with x along a and y in the plane of a and b.", "The first three moduli are a polycrystal's, as Hill's means of Reuss's and Voigt's bounds, and they give the sound speeds and the Debye temperature. The hydrostatic bulk modulus is a single crystal's, in the limit of zero pressure. The minimum conductivity is Cahill's estimate of what vibrations alone would carry in the same solid fully disordered, at high temperature, and isn't the crystal's.", "An elastically stable crystal can still have unstable vibrations.", "The values leave out spin–orbit coupling.", "The remaining notes are on the crystal's structure and ground state.", "The gap in r²SCAN is typically 20 to 30% too narrow, by our tests."], "values": {"bulk_modulus_GPa": 96.2, "shear_modulus_GPa": 34.7, "young_modulus_GPa": 92.9, "poisson_ratio": 0.34, "elastically_stable": true, "elastic_constants_GPa": {"C11": 182, "C12": 76.6, "C13": 72.0, "C33": 102, "C44": 31.8, "C14": 14.2, "C15": -13.4}, "density_g_per_cm3": 5.59, "hydrostatic_bulk_modulus_GPa": 91.6, "bulk_modulus_bounds_GPa": [91.6, 101], "shear_modulus_bounds_GPa": [29.7, 39.7], "universal_anisotropy_index": 1.8, "bulk_over_shear_modulus": 2.77, "young_moduli_along_x_y_z_GPa": [107, 107, 61.6], "linear_compressibilities_along_x_y_z_per_TPa": [1.86, 1.86, 7.21], "longitudinal_sound_speed_km_per_s": 5.05, "transverse_sound_speed_km_per_s": 2.49, "mean_sound_speed_km_per_s": 2.8, "debye_temperature_K": 348, "minimum_lattice_thermal_conductivity_W_per_m_K": 0.97}, "structure": {"cell": {"a": 5.111, "c": 18.206}, "sites": [["Ba", "3a", 0, 0, 0], ["Pb", "3b", 0, 0, 0.5], ["B", "6c", 0, 0, 0.2329], ["O", "18f", 0.0438, 0.2883, 0.2369]], "relaxed_in": "r²SCAN", "starting_structure": "a calculated one, made by putting other elements into a structure from the Materials Project or the Crystallography Open Database and relaxing it with the learned potential PET-OMat"}, "ground_state": {"method": "r²SCAN", "program": "dft", "energy_above_hull_meV_per_atom": 0, "magnetic_order": "none"}, "run_times": {"this_property": ["r²SCAN relaxation in a fixed cell for the elastic constants (10 atoms, 196 k-points, 5 steps): 4 s on one H100 GPU.", "r²SCAN relaxation in a fixed cell for the elastic constants, 2 runs (10 atoms, 196 k-points): 14 s (2 steps) and 53 s (5 steps) on 4 vCPUs (Intel Xeon 6975P-C).", "r²SCAN relaxation in a fixed cell for the elastic constants, 2 runs (10 atoms, 196 k-points, 5 steps): 9 to 23 s each on 16 vCPUs (AMD EPYC).", "Together these used 13 vCPU-minutes and 4 s of an H100."]}}